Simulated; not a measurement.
{"film": "organosilicate glass (SiCOH) with one methyl group to each Si", "guest": "Pt", "charge": "0", "method": "Plane-wave PAW DFT in our DFT code, at Γ, in fixed periodic cells with one added atom of the guest. Many starts were proposed by a learned potential, and r²SCAN found every structure here, with a cutoff of 330 eV, coarse grids and a held total spin. Energies are single points at those structures, with a free spin and the program's search for lower electronic states, in r²SCAN, r²SCAN+rVV10 and PBEsol at 570 eV, and in HSE06 and DD-PBE0 at 510 eV. (The cutoffs are smooth, and the program's warnings quote their upper ends, 10% higher.) Another method may prefer another site, spin or path than r²SCAN's. DD-PBE0 is PBE0 with 1/ε∞ of exact exchange, here 0.47. A full shell with a wide gap was tested for a magnetic state only in r²SCAN. There is no spin–orbit coupling, and no thermal or zero-point term. A cell's highest filled and lowest empty Kohn–Sham levels are given where they lie at the guest, shifted for its images, which can put them outside the gap.", "cells": "The film is modelled by 5 periodic cells, with no surface, which were chosen from 12 for a low energy and a wide gap. Each was built from chosen groups, with no dangling bond, by Wooten, Winer and Weaire's bond switching on our own rough springs, at a chosen 1.3 g/cm³, so its chemistry is assumed, and a deposited film has more defects. The learned potential PET-MAD-S 1.6 then relaxed each, with or without a brief anneal, and kept whichever of 70 or more local disturbances lowered it, and r²SCAN+rVV10 relaxed it to zero stress. This record uses 3 of them.", "check_against_measurements": "This film and charge haven't been checked. In the method's main check, which it missed, singly charged ions' barriers in SiO₂ and As₂Se₃ were about a quarter too low. Six looser comparisons were from 56% too low to 31% too high, and four disputed or doubtful measurements were missed by factors of 2 to 9.", "known_errors": "Cells' barriers scatter by a median 21% of their mean. A missed chain leaves a barrier too high, and a missed site too low. Searched twice as hard from another seed, 11 barriers under 2.8 eV moved by a mean of 7% (37% at worst). Higher ones are usually too high: 11 moved by a mean of 12% (39% at worst), mostly downwards. The RPA, at r²SCAN's structures, differed from 113 full shells' barriers by a mean of 4%, and VASP's r²SCAN from 14 barriers by 1%. In cells four times as large, 9 barriers at charge +1 moved by a mean of 1.4%, and 3 other saddles weren't found again. Real films have rarer and deeper traps, and other defects, than a few small cells do.", "film_alone": {"atoms_in_a_cell": {"Si": 22, "C": 22, "O": 33, "H": 66}, "density_g_per_cm3": 1.5, "r²SCAN_permittivity_at_Γ_as_a_median_of_three_cells": {"static": 3.07, "optical": 2.14}, "gap_at_Γ_eV": {"r²SCAN": 6.06, "r²SCAN+rVV10": 5.91, "PBEsol": 5.47, "HSE06": 6.88, "DD-PBE0": 9.55}}, "definitions": "A cell's barrier is the highest top on the lowest chain of hops found that takes the guest from its lowest site to a site at least 10 Å away, and counts from the lowest site. The search, in r²SCAN, pulled the guest from the low sites in many directions, ran elastic bands between some of them, converged the saddles that mattered, and relaxed to both sides of each. The other methods were run only at the first site and r²SCAN's one or two highest tops, so they can miss their own highest. It's that atom's own barrier, with no field and no other defect. The charge is the whole cell's, and the barrier has no correction for its images. The film's strain energy is that of its atoms as they stand, with the guest taken away, over the untouched film. Its lasting change compares the last site with the first, each emptied and relaxed. Two of the film's atoms count as bonded up to 0.33 Å over their covalent radii's sum, unless both are Si, Ge, B or P and they share two or more N, O or C neighbours. A bond is listed as broken or made only if their distance also changes by over 0.5 Å, and a metal's contacts with metals, Si or Ge aren't listed.", "this_charge's_mean_energy_over_the_stablest_at_mid-gap_eV": {"r²SCAN": 0.0, "HSE06": 0.0}, "mean_barrier_eV": {"r²SCAN": 1.95, "r²SCAN+rVV10": 1.92, "PBEsol": 1.68, "HSE06": 1.86, "DD-PBE0": 1.82}, "methods_spread_percent_of_r²SCAN's": 14, "methods_agree_on_the_cells'_order": false, "rates": {"about": "log₁₀ of the rate a second of such a move, from each method's mean barrier, with an assumed prefactor of 10¹³ a second, no field, and the film and the charge unchanged. An error of 0.2 eV is 1.5 powers of ten at 400 °C.", "100 °C": {"r²SCAN": -13.3, "r²SCAN+rVV10": -12.9, "PBEsol": -9.7, "HSE06": -12.1, "DD-PBE0": -11.6, "r²SCAN's_slowest_and_fastest_cells": [-20.2, -9.5]}, "400 °C": {"r²SCAN": -1.6, "r²SCAN+rVV10": -1.4, "PBEsol": 0.4, "HSE06": -0.9, "DD-PBE0": -0.6, "r²SCAN's_slowest_and_fastest_cells": [-5.4, 0.5]}}, "by_cell": {"cell 1": {"search": "291 pulls (31 of them drawing together atoms of the film that had lost a bond) and 14 bands met 200 sites and 24 converged saddles, in 15,626 force calls, of which the last 4,337 gained little or nothing.", "barrier_eV": {"r²SCAN": 1.71, "r²SCAN+rVV10": 1.74, "PBEsol": 1.56, "HSE06": 1.52, "DD-PBE0": 1.47}, "r²SCAN": {"lowest_site": {"film's_bonds_changed": {"broken": {"Si–C": 1}}, "neighbours_Å": "H 1.87, C 2.01, Si 2.23, O 2.56", "guest's_Bader_charge_e": -0.54, "cell's_moment_μB": 0, "highest_filled_level": {"over_the_film's_valence_edge_eV": 1.65, "share_on_the_guest": 0.78}, "lowest_empty_level": {"over_the_film's_valence_edge_eV": 5.76, "share_on_the_guest": 0.26}, "film's_strain_energy_eV": 4.29, "atoms_within_3.6_Å_of_the_guest_xyz": "H 1.41 0.66 -1.04; C -1.43 -1.16 0.79; Si -1.37 0.56 -1.67; H -1.25 -1.12 1.87; C 2.09 1.38 -0.48; O 1.68 -0.93 1.69; H -1.30 -2.19 0.44; H -2.45 -0.85 0.58; H 1.34 -2.11 -1.19; H 2.67 0.85 0.27; O -0.80 1.87 -2.49; O -1.49 -0.60 -2.83; O -2.90 0.92 -1.22; C 2.34 -2.26 -0.79; O 0.54 3.03 1.38; Si 1.46 3.04 0.04; O 0.76 1.03 3.13; H 2.77 1.58 -1.31; Si 2.38 -2.28 1.05; H 2.98 -1.46 -1.19"}, "highest_top": {"distance_from_the_lowest_site_Å": 6.7, "film's_bonds_changed_since_then": {"made": {"Si–C": 1}}, "neighbours_Å": "H 1.64, H 1.88, H 2.05", "guest's_Bader_charge_e": -0.08, "cell's_moment_μB": 0, "highest_filled_level": {"over_the_film's_valence_edge_eV": 1.91, "share_on_the_guest": 0.83}, "film's_strain_energy_eV": 1.16, "atoms_within_3.6_Å_of_the_guest_xyz": "H 1.27 0.11 1.02; H -0.72 -0.37 -1.70; H -1.99 0.26 -0.42; C 1.34 1.40 1.01; C -1.81 -0.17 -1.44; H 2.22 1.55 0.38; H 0.44 -1.89 2.16; H 2.00 -0.25 -2.10; H -2.33 -1.12 -1.49; H 1.67 1.39 2.05; Si 0.22 2.89 0.85; H 2.37 -1.96 -0.33; O -0.22 3.27 -0.66; H 1.18 -3.07 -1.00; O -1.04 2.74 1.85"}, "hops": [{"top_eV": 1.28, "neighbours_at_the_top_Å": "C 2.05, Si 2.23, C 2.24, H 2.27, Si 2.48", "next_site_eV": 0.47, "neighbours_there_Å": "H 1.99, C 1.99, Si 2.22", "guest_moves_Å": 5.8, "film's_largest_move_Å": 2.4, "lesser_sites_passed": 7}, {"top_eV": 1.71, "top_is": "the highest point of a pull or a band, as no saddle converged", "neighbours_at_the_top_Å": "H 1.64, H 1.88, H 2.05", "next_site_eV": 1.07, "neighbours_there_Å": "H 1.51, H 1.97, C 2.01", "guest_moves_Å": 1.2, "film's_largest_move_Å": 1.4, "lesser_sites_passed": 2}, {"top_eV": 1.25, "neighbours_at_the_top_Å": "H 1.52, C 2.00, H 2.04, H 2.20", "next_site_eV": 0.95, "neighbours_there_Å": "H 1.52, H 1.88, C 2.01, H 2.02", "guest_moves_Å": 1.3, "film's_largest_move_Å": 2.0, "lesser_sites_passed": 1}, {"top_eV": 1.67, "neighbours_at_the_top_Å": "H 1.59, H 1.78, H 2.23", "next_site_eV": 1.14, "neighbours_there_Å": "H 1.51, H 1.99, C 2.00", "guest_moves_Å": 0.5, "film's_largest_move_Å": 1.9, "lesser_sites_passed": 2}, {"top_eV": 1.61, "neighbours_at_the_top_Å": "H 1.51, C 1.97", "next_site_eV": 0.99, "neighbours_there_Å": "H 1.52, H 1.87, C 2.02, O 2.42", "guest_moves_Å": 2.2, "film's_largest_move_Å": 2.8, "lesser_sites_passed": 1}, {"top_eV": 1.2, "neighbours_at_the_top_Å": "H 1.51, C 1.99", "next_site_eV": 0.96, "neighbours_there_Å": "H 1.53, H 1.96, C 2.02, O 2.51, Si 2.70", "guest_moves_Å": 1.7, "film's_largest_move_Å": 2.3, "lesser_sites_passed": 1}], "film's_bonds_changed_at_the_end": {"broken": {"C–H": 1}, "made": {"Si–C": 1}}, "lasting_change_in_the_film_eV": 0.0}}, "cell 2": {"search": "5 paths that a learned potential proposed, 470 pulls (43 of them drawing together atoms of the film that had lost a bond) and 17 bands met 264 sites and 44 converged saddles, in 24,132 force calls, of which the last 4,191 gained little or nothing.", "barrier_eV": {"r²SCAN": 1.67, "r²SCAN+rVV10": 1.63, "PBEsol": 1.39, "HSE06": 1.64, "DD-PBE0": 1.59}, "r²SCAN": {"lowest_site": {"film's_bonds_changed": {"broken": {"Si–C": 1}}, "neighbours_Å": "H 2.00, C 2.00, Si 2.24", "guest's_Bader_charge_e": -0.57, "cell's_moment_μB": 0, "highest_filled_level": {"over_the_film's_valence_edge_eV": 1.58, "share_on_the_guest": 0.79}, "lowest_empty_level": {"over_the_film's_valence_edge_eV": 5.64, "share_on_the_guest": 0.32}, "film's_strain_energy_eV": 4.02, "atoms_within_3.6_Å_of_the_guest_xyz": "H -0.43 -0.75 -1.80; C 0.94 0.50 1.69; Si -1.38 -1.38 1.09; H 1.93 0.86 1.39; H -1.84 0.42 -1.70; H 0.40 1.31 2.18; H 1.06 -0.32 2.40; C -1.49 -0.52 -2.13; O 1.42 2.23 -1.35; O -2.36 -2.12 -0.01; H -0.88 3.06 0.35; O -0.73 -2.63 1.94; C -2.48 -0.41 2.24; H -2.90 0.45 1.72; H -1.38 -0.37 -3.20; H 1.56 -2.71 1.66; Si -2.59 -1.92 -1.60"}, "highest_top": {"distance_from_the_lowest_site_Å": 4.8, "film's_bonds_changed_since_then": {"made": {"Si–C": 1}}, "neighbours_Å": "H 1.56, H 1.81, Si 2.58", "guest's_Bader_charge_e": -0.06, "cell's_moment_μB": 0, "highest_filled_level": {"over_the_film's_valence_edge_eV": 1.67, "share_on_the_guest": 0.66}, "film's_strain_energy_eV": 2.27, "atoms_within_3.6_Å_of_the_guest_xyz": "H 1.39 -0.72 0.07; H -1.75 -0.39 0.28; C 1.80 0.10 -1.08; C -1.81 0.01 1.37; H 1.27 0.13 -2.04; Si -0.41 0.65 2.47; H 2.21 1.09 -0.85; H 0.12 -2.78 0.62; O 0.84 -0.32 2.81; H -2.53 0.82 1.32; H -2.25 -0.86 1.87; O -1.28 2.80 -0.05; O 0.01 2.20 2.17; O -1.34 1.52 -2.34; H 2.34 1.76 1.60; Si 3.13 -1.15 -1.33"}, "hops": [{"top_eV": 1.65, "neighbours_at_the_top_Å": "H 1.56, H 1.76", "next_site_eV": 0.9, "neighbours_there_Å": "H 1.52, H 1.89, C 2.00, O 2.41", "guest_moves_Å": 3.1, "film's_largest_move_Å": 2.6, "lesser_sites_passed": 3}, {"top_eV": 1.64, "neighbours_at_the_top_Å": "H 1.50, C 1.99, O 2.51", "next_site_eV": 1.02, "neighbours_there_Å": "H 1.51, H 1.86, C 2.00, O 2.53", "guest_moves_Å": 2.4, "film's_largest_move_Å": 3.8, "lesser_sites_passed": 3}, {"top_eV": 1.67, "neighbours_at_the_top_Å": "H 1.56, H 1.81, Si 2.58", "next_site_eV": 0.57, "neighbours_there_Å": "C 1.99, H 2.03, Si 2.22", "guest_moves_Å": 2.2, "film's_largest_move_Å": 1.9, "lesser_sites_passed": 3}, {"top_eV": 1.65, "neighbours_at_the_top_Å": "H 1.56, H 1.91, H 2.02", "next_site_eV": 0.8, "neighbours_there_Å": "H 1.52, H 1.90, C 2.00, H 2.13", "guest_moves_Å": 1.1, "film's_largest_move_Å": 2.3, "lesser_sites_passed": 5}, {"top_eV": 1.53, "neighbours_at_the_top_Å": "H 1.58, H 1.71", "next_site_eV": 0.83, "neighbours_there_Å": "H 1.51, H 2.01, C 2.02, H 2.22", "guest_moves_Å": 2.2, "film's_largest_move_Å": 1.8, "lesser_sites_passed": 3}, {"top_eV": 1.15, "neighbours_at_the_top_Å": "H 1.53, H 1.99, C 2.02", "next_site_eV": 0.82, "neighbours_there_Å": "H 1.52, H 1.97, C 2.02, H 2.14", "guest_moves_Å": 2.5, "film's_largest_move_Å": 3.3}], "film's_bonds_changed_at_the_end": {"broken": {"C–H": 1}, "made": {"Si–C": 1}}, "lasting_change_in_the_film_eV": 0.0}}, "cell 3": {"search": "4 paths that a learned potential proposed, 271 pulls (45 of them drawing together atoms of the film that had lost a bond) and 14 bands met 221 sites and 19 converged saddles, in 15,123 force calls, of which the last 4,806 gained little or nothing.", "barrier_eV": {"r²SCAN": 2.46, "r²SCAN+rVV10": 2.4, "PBEsol": 2.08, "HSE06": 2.43, "DD-PBE0": 2.4}, "r²SCAN": {"lowest_site": {"film's_bonds_changed": {"broken": {"Si–C": 1}}, "neighbours_Å": "C 1.99, Si 2.21, O 2.29", "guest's_Bader_charge_e": -0.55, "cell's_moment_μB": 0, "highest_filled_level": {"over_the_film's_valence_edge_eV": 1.77, "share_on_the_guest": 0.78}, "lowest_empty_level": {"over_the_film's_valence_edge_eV": 5.49, "share_on_the_guest": 0.34}, "film's_strain_energy_eV": 4.13, "atoms_within_3.6_Å_of_the_guest_xyz": "C -1.37 -0.23 -1.43; Si -0.25 -2.01 0.88; O 1.50 0.39 1.68; H -1.52 0.76 -1.88; H -1.02 -0.91 -2.21; H -2.33 -0.59 -1.05; H 2.31 -0.29 -1.53; H 0.50 2.87 -0.09; O 0.98 -2.16 1.98; Si 1.38 1.99 2.05; O -1.65 -2.17 1.71; H -2.46 1.89 0.95; O -0.11 -3.29 -0.11; C 1.43 2.95 0.48; Si 1.94 -0.97 2.54; H 2.24 2.59 -0.16; O -1.37 0.03 3.19; H 1.68 -0.12 -3.17"}, "highest_top": {"distance_from_the_lowest_site_Å": 8.1, "film's_bonds_changed_since_then": {"made": {"Si–C": 1}}, "neighbours_Å": "H 1.60, H 1.78, H 2.06", "guest's_Bader_charge_e": -0.06, "cell's_moment_μB": 0, "highest_filled_level": {"over_the_film's_valence_edge_eV": 2.02, "share_on_the_guest": 0.71}, "film's_strain_energy_eV": 1.64, "atoms_within_3.6_Å_of_the_guest_xyz": "H 0.65 -0.45 1.39; H 0.64 1.45 -0.81; H -1.53 1.02 -0.92; C -0.15 -1.47 1.54; H -1.23 1.42 1.61; C 1.64 1.46 -1.38; H -2.30 -0.58 -1.23; H -1.03 -1.27 2.14; C -2.38 0.49 -1.43; Si -0.29 -2.86 0.34; H 0.64 -1.78 2.25; H 0.13 2.56 1.48; H 2.37 0.52 1.88; H 2.31 1.97 -0.68; C -0.79 2.33 2.05; O 0.97 -2.98 -0.69; Si 2.49 0.00 -2.16; H 1.40 2.17 -2.18; O 2.93 -1.21 -1.19; O -1.73 -2.89 -0.43; H -3.28 0.88 -0.94"}, "hops": [{"top_eV": 2.21, "top_is": "the highest point of a pull or a band, as no saddle converged", "neighbours_at_the_top_Å": "H 1.59, H 2.00", "next_site_eV": 0.95, "neighbours_there_Å": "H 1.53, C 2.03, H 2.10, O 2.33", "guest_moves_Å": 6.1, "film's_largest_move_Å": 5.3, "lesser_sites_passed": 4}, {"top_eV": 2.3, "neighbours_at_the_top_Å": "H 1.88, C 2.12, H 2.17, Si 2.36", "next_site_eV": 0.53, "neighbours_there_Å": "C 1.99, H 2.00, Si 2.24", "guest_moves_Å": 3.2, "film's_largest_move_Å": 5.6}, {"top_eV": 2.36, "top_is": "the highest point of a pull or a band, as no saddle converged", "neighbours_at_the_top_Å": "H 1.72, H 2.17, H 2.20, Si 2.41", "next_site_eV": 0.72, "neighbours_there_Å": "H 1.52, H 1.81, C 2.02, O 2.46", "guest_moves_Å": 0.9, "film's_largest_move_Å": 2.0}, {"top_eV": 2.46, "top_is": "the highest point of a pull or a band, as no saddle converged", "neighbours_at_the_top_Å": "H 1.60, H 1.78, H 2.06", "next_site_eV": 0.2, "neighbours_there_Å": "C 1.99, Si 2.23, O 2.39", "guest_moves_Å": 2.9, "film's_largest_move_Å": 2.5, "lesser_sites_passed": 5}, {"top_eV": 1.83, "neighbours_at_the_top_Å": "H 1.68, H 2.04, Si 2.39", "next_site_eV": 1.1, "neighbours_there_Å": "H 1.51, H 1.87, C 2.02, O 2.38", "guest_moves_Å": 2.3, "film's_largest_move_Å": 2.1, "lesser_sites_passed": 1}, {"top_eV": 1.55, "neighbours_at_the_top_Å": "H 1.50, C 2.00, O 2.47", "next_site_eV": 1.16, "neighbours_there_Å": "H 1.50, C 2.01, O 2.28, O 2.59", "guest_moves_Å": 1.3, "film's_largest_move_Å": 2.4, "lesser_sites_passed": 1}], "film's_bonds_changed_at_the_end": {"broken": {"C–H": 1}, "made": {"Si–C": 1}}, "lasting_change_in_the_film_eV": 0.0}}}, "doubts": ["Some of these results are doubtful; see the notes after them."], "notes_on_the_results": {"doubts": ["The highest top in cell 1 is the highest point of a pull or a band, as no saddle converged, so it's rough.", "In the single step over the highest top in cell 2, one of the film's atoms moves 1.2 Å, and the guest only 0.4 Å. That may be what frees the guest, or a lower chain may avoid it.", "The highest top in cell 3 is the highest point of a pull or a band, as no saddle converged, so it's rough."]}, "run_times": ["further relaxations at one charge, in r²SCAN at the searches' cutoff, in our DFT code, 3 runs (144 atoms): 111 to 143 s each on one H100.", "a stretch of the search for hops, in r²SCAN at the searches' cutoff, in our DFT code, 6 runs (144 atoms): 353 to 2,086 s each on one H100.", "searches for saddles and their ends with a learned potential, and not DFT, 6 runs (144 atoms): 623 to 1,098 s each on one shared H100.", "single points in r²SCAN, with the search for lower states, in our DFT code, 10 runs (143 to 144 atoms): 46 to 449 s each on 8 vCPUs (AMD EPYC 9755).", "single points in r²SCAN, then r²SCAN+rVV10, then PBEsol, with the search for lower states, in our DFT code, 9 runs (144 atoms): 159 to 251 s each on 8 vCPUs (AMD EPYC 9755).", "single points in HSE06, then DD-PBE0, with the search for lower states, in our DFT code, 9 runs (144 atoms): 29 to 38 s each on one H100.", "relaxations of the film with the guest taken out, in r²SCAN at the searches' cutoff, in our DFT code, 3 runs (143 atoms): 251 to 345 s each on 4 vCPUs (AMD EPYC 9755).", "saddles from proposed paths, in r²SCAN at the searches' cutoff, in our DFT code, 2 runs (144 atoms): 114 to 182 s each on one H100."]}